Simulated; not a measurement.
{"formula": "Fe7P4", "space_group": "P-6m2", "property": "plasma frequency and Fermi velocity", "method": {"name": "r²SCAN", "program": "The DFT code and BoltzTraP2 26.3.1", "known_error": "In our tests on 28 metals, its plasma frequencies missed the measured ones by 13% in the median and were mostly too high, most of all in the magnets Fe and FeSn, at 1.7 and 2.6 times the measured."}, "notes": ["BoltzTraP2 interpolated the bands from 272 irreducible k-points. The sums over the Fermi surface are at 300 K, without spin–orbit coupling. The plasma frequency is Drude's, unscreened. All electrons are taken to have one mean free path λ, which isn't calculated. Correlations that make electrons heavier are left out.", "These are the figures of the magnetic order that is given, and can change much with that order.", "The remaining notes are on the crystal's structure and ground state.", "r²SCAN puts the magnetic metals Cr, Fe and Co too low in energy beside many of their compounds, so one that has been made can seem unstable, most of all where that element is among its competing phases.", "r²SCAN can give a metal moments that are too large, or that the real one lacks, and can choose the wrong order."], "caution": "The crystal's structure or ground state is in some doubt; see the notes after the results.", "structure": {"cell": {"a": 6.58, "c": 3.395}, "sites": [["Fe", "1a", 0, 0, 0], ["Fe", "3j", 0.5408, 0.4592, 0], ["Fe", "3k", 0.1997, 0.8003, 0.5], ["P", "1c", "1/3", "2/3", 0], ["P", "3k", 0.8246, 0.1754, 0.5]], "relaxed_in": "r²SCAN", "starting_structure": "a calculated one from the Alexandria database"}, "values": {"plasma_frequency_eV": 0.98, "rms_fermi_velocity_1e5_m_per_s": 1.16, "resistivity_times_mean_free_path_1e-16_ohm_m2": 64.7, "lowest_plasma_frequency_eV": 0.89, "highest_plasma_frequency_eV": 1.02, "resistivity_times_mean_free_path_along_best_axis_1e-16_ohm_m2": 59.3, "resistivity_times_mean_free_path_along_worst_axis_1e-16_ohm_m2": 79.1}, "ground_state": {"method": "r²SCAN", "program": "dft", "energy_above_hull_meV_per_atom": 98, "magnetic_order": "antiferromagnetic"}, "notes_on_the_results": {"notes": ["The plasma frequency is 1.02 eV in the ab plane and 0.89 along c, with a root mean square of 0.98. On their own k-mesh, these sums have 0.32 states per eV and atom at the Fermi level.", "The resistivity times λ is 59.3 × 10⁻¹⁶ Ω m² in the ab plane and 79.1 along c, with a harmonic mean of 64.7.", "The remaining notes are on the crystal's structure and ground state.", "In its magnetic order, a distortion shifts atoms by up to 0.08 Å, which is averaged out in the structure that is given."]}, "run_times": {"this_property": ["r²SCAN single point with band energies, 5 runs (22 atoms, 486 k-points, spin-polarised): from 33 s (bands at 42 k-points) to 2.4 min (bands at 320 k-points) on 16 vCPUs, summing to 7.9 min.", "BoltzTraP2, band interpolation and Boltzmann transport, 3 runs (22 atoms, 18 bands): from 5 s (42 irreducible k-points) to 7 s (116 irreducible k-points) on 4 vCPUs (AMD EPYC), summing to 18 s.", "Together these used 2.1 vCPU-hours."]}}